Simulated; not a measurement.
{"formula": "KHSi2O5", "space_group": "Pnma", "property": "refractive index and optical absorption", "method": {"name": "r²SCAN by independent particles, moved to HSE06's gap, without excitons, local fields, phonons or spin–orbit coupling", "program": "dft", "known_error": "In our tests on 54 crystals with direct gaps over 1.2 eV, it missed the refractive index measured below the gap by 3% on average, while Abbe numbers were about a quarter too high, and absorption near the edge was often only half the measured."}, "notes": ["The onsets share the error of HSE06's gap. In our tests on 19 crystals other than halides to which it gave over 6 eV, HSE06 missed the measured gap, mostly an edge of absorption, by 0.65 eV on average, and was usually too narrow.", "The remaining notes are on the crystal's structure and ground state.", "The gap in r²SCAN is typically 20 to 30% too narrow, by our tests."], "values": {"refractive_index_at_long_wavelengths": 1.51, "electronic_permittivity": 2.28, "refractive_index_at_589_nm": 1.52, "refractive_index_at_589_nm_by_polarisation": {"along a": 1.54, "along b": 1.5, "along c": 1.51}, "birefringence_at_long_wavelengths": 0.037, "birefringence_at_589_nm": 0.038, "abbe_number": 83, "onset_of_direct_absorption_at_1_per_μm_eV": 7.31, "onset_above_band_gap_eV": 0.36, "onset_of_direct_absorption_at_10_per_μm_eV": 8.73, "direct_absorption_at_589_nm_per_μm": 0, "efficiency_of_an_ideal_solar_cell_0.5_μm_thick_by_direct_absorption_percent": 0.0}, "measured": ["Measured on K2Si4O9(H2O) (orthorhombic): refractive index 1.53.", "Measured on K2Si4O9(H2O) (orthorhombic): refractive index 1.53 (at 589 nm, single value).", "Measured on K2Si4O9(H2O) (orthorhombic): refractive index 1.53 (anisotropic crystal).", "Measured on KHSi2O5 (phase not stated): refractive index 1.48."], "structure": {"cell": {"a": 12.471, "b": 8.16, "c": 4.738}, "sites": [["K", "4c", 0.0395, 0.25, 0.465], ["H", "4a", 0, 0, 0], ["Si", "8d", 0.1867, 0.5621, 0.9779], ["O", "4c", 0.3146, 0.25, 0.5967], ["O", "8d", 0.0753, 0.5077, 0.8419], ["O", "8d", 0.2152, 0.0522, 0.2505]], "relaxed_in": "r²SCAN", "starting_structure": "a calculated one from the Materials Project"}, "ground_state": {"method": "r²SCAN", "program": "dft", "energy_above_hull_meV_per_atom": 0, "magnetic_order": "none"}, "notes_on_the_results": {"notes": ["Every transition is moved up by 1.15 eV, which makes the least direct gap 6.98 eV, as in HSE06. The band gap in HSE06 is 6.96 eV, and without phonons nothing is absorbed between the two.", "The transition across r²SCAN's least direct gap, at Γ, is forbidden or nearly so: its Kane energy 2|p|²/m is under 0.01 eV. The first transition at that point whose mean Kane energy is 1 eV or more lies 1.50 eV higher.", "Direct absorption that is under 1 per μm, but can still matter in a thick piece, begins at the least direct gap of 6.98 eV.", "Some polarisation reaches 1 per μm at 7.11 eV, and at 7.76 eV all of them do, a spread of 0.66 eV. By axis, it is first reached at 7.24 eV along a, 7.76 eV along b and 7.11 eV along c.", "Up to 14 eV, the mean ε₂, smoothed by 0.1 eV, has peaks of 2.2 at 11.7 eV and 2.2 at 12.8 eV."]}, "run_times": {"this_property": ["HSE06 single point with band energies (36 atoms, 18 k-points, bands at 8 k-points): 56 s on 16 vCPUs (AMD EPYC).", "r²SCAN single point with independent-particle optics, 2 runs (36 atoms, 36 k-points): 29 s (1 k-point for the optics, 73 empty bands) and 8.6 min (112 empty bands, k·p interpolation between the k-points) on 4 vCPUs (AMD EPYC).", "Together these used 51 vCPU-minutes."]}}